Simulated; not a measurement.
{"material": "amorphous Sn₄₇Ga₂₅Zn₂₃In₅ oxide", "family": "amorphous oxide semiconductors", "design": {"base": "Sn", "second": "In", "second_percent": 5, "third": "Zn", "third_percent": 23, "fourth": "Ga", "fourth_percent": 25}, "nominal_atomic_percent": {"Ga": 9.54, "In": 1.91, "O": 61.83, "Sn": 17.94, "Zn": 8.78}, "method": "The learned potential PET-MAD-S 1.6 cooled 6 melts of about 101 atoms (starting temperature 3300 to 3800 K) at 72 to 83 K/ps, with its pressure corrected to DFT's, to 45% of their starting temperature, and then to 300 K in a few ps. r²SCAN+rVV10 then relaxed each glass's atoms and volume at 0 K. Springs kept the hot anions from pairing. So fast a quench leaves more disorder than a real glass has, and the composition may really crystallise or unmix. VASP then calculated the cells in r²SCAN+rVV10 at one k-point, without spin. A cell counts as relaxed if no force is over 0.15 eV/Å. A learned potential proposes how the ions follow a strain or a field, and directions in which it slides are pinned. That can leave one cell's modulus a fifth too high. The moduli are Voigt's averages, an upper bound. Neighbours are counted within 1.32 times the cation's usual distance to its three nearest anions, and their means are over the cations. The mean bond length averages each kind of bond's median. The formation energy is from the elements' crystals and molecules, whose runs had their own cutoff and k-meshes, with no correction. The electrons' responses are plain r²SCAN's. ε∞ is from our DFT code, by perturbation theory on a 3×3×3 mesh, with the cells as VASP had relaxed them. The ions' part of κ is VASP's, with Born charges from a finite field at one k-point. The spectrum is VASP's, of independent electrons on a 3×3×3 mesh, with the empty bands raised by HSE06's shift. Tauc's line is fitted where α is 30,000 to 200,000 per cm, and no gap is given where it ends well below the cells' lowest transitions. The index is at 633 nm, from our DFT code's ε∞, with that spectrum's dispersion.", "check_against_measurements": {"summary": "Against measurements on dense films and bulk glasses of oxides and oxynitrides, this method's mean error, and its root-mean-square error in a change, were: density 1% low and 5% (45 cases); Young's modulus 18% low and 21% (29 cases); index 1% high and 3% (34 cases); dielectric constant κ 3% low and 37% (76 cases); Tauc gap 13% low and 23% (31 cases, and 1 with no value). Over amorphous materials of all sorts, they were 1% high and 2% for 50 bond lengths, and 1% high and 13% for 53 coordination numbers. No formation energy or thermal conductivity was compared. Those cases had ε∞ from VASP's finite field at one k-point, so the index and κ with our DFT code's ε∞ haven't been compared with measurements.", "properties": {"density": {"bar": "met", "least_change_taken_as_resolved": "12%"}, "Young's modulus": {"bar": "missed, with an error in a change of 21% (23% among films), against a bar of 11% and 64% for predicting no change", "least_change_taken_as_resolved": "26%"}, "refractive index": {"bar": "missed, with an error in a change of 4.1% among films, against a bar of 3.5% and 19% for predicting no change", "least_change_taken_as_resolved": "7%"}, "dielectric constant κ": {"bar": "missed, with an error in a change of 37% (45% among films), against a bar of 15% and 90% for predicting no change", "least_change_taken_as_resolved": "57%"}, "mean bond length": {"bar": "missed, with an error in a change of 2.7% among films, against a bar of 2% and 22% for predicting no change", "least_change_taken_as_resolved": "4%"}, "mean coordination number": {"bar": "missed, with an error in a change of 13% (15% among films), against a bar of 10% and 69% for predicting no change", "least_change_taken_as_resolved": "17%"}}}, "density_g_per_cm3": {"mean": 6.163, "standard_error": 0.052, "cells": 6}, "youngs_modulus_gpa": {"mean": 121.604, "standard_error": 3.071, "cells": 6}, "refractive_index": {"mean": 2.078, "standard_error": 0.008, "cells": 4}, "static_dielectric_constant": {"mean": 13.634, "standard_error": 0.486, "cells": 4}, "tauc_gap_ev": {"mean": 2.374, "standard_error": 0.044, "cells": 4}, "mean_coordination": {"mean": 5.228, "standard_error": 0.02, "cells": 6}, "mean_bond_length_angstrom": {"mean": 2.018, "standard_error": 0.003, "cells": 6}, "formation_energy_ev_per_atom": {"mean": -1.786, "standard_error": 0.005, "cells": 6}, "reuss_lower_bound_on_youngs_modulus_gpa": 113.566, "neighbours": {"Ga": {"O": {"number": 4.724, "median_distance_angstrom": 1.898}}, "In": {"O": {"number": 5.75, "median_distance_angstrom": 2.144}}, "O": {"Ga": {"number": 0.729, "median_distance_angstrom": 1.898}, "In": {"number": 0.184, "median_distance_angstrom": 2.144}, "Sn": {"number": 1.676, "median_distance_angstrom": 2.06}, "Zn": {"number": 0.638, "median_distance_angstrom": 2.008}}, "Sn": {"O": {"number": 5.78, "median_distance_angstrom": 2.06}}, "Zn": {"O": {"number": 4.528, "median_distance_angstrom": 2.008}}}, "spectrum": {"note": "Near and below the gap it includes the defect states that so fast a quench leaves.", "photon_energy_ev": [1.4, 1.9, 2.4, 2.9, 3.4, 3.9, 4.4, 4.9, 5.4], "epsilon_2": [0.0, 0.0, 0.029, 0.145, 0.361, 0.699, 0.948, 1.219, 1.403]}, "notes_on_the_results": {"remarks": ["HSE06's highest filled and lowest empty levels at Γ, which may be a defect's, lie 2.19, 2.05, 2.33, 2.36 eV apart in the cells. It puts the six levels on each side of the gap 1.18 eV further apart, on average, than r²SCAN does.", "Tauc's line is fitted to the cells' mean r²SCAN spectrum of independent electrons, raised by that much, where α is 30,000 to 200,000 cm⁻¹. α first reaches 10,000 cm⁻¹ at 2.95 eV and 100,000 cm⁻¹ at 4.50 eV.", "The cells' own indices are 2.076, 2.099, 2.076, 2.063, and those cells' mean density is 6.123 g/cm³."]}, "run_times": ["r²SCAN response to a field in our DFT code, 4 runs (100 to 102 atoms): 27 to 35 s each on one H100."]}